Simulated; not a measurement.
{"formula": "K2ZnZr2F12·6H2O", "space_group": "P2_1/c", "property": "point defect", "of": {"defect": "O vacancy", "site": ["O", "4e", 0.2853, 0.1172, 0.0715]}, "method": {"name": "r²SCAN supercell at one k-point, searched from several starting structures in PBEsol, corrected for its size, and set against HSE06's band edges", "program": "VASP 6.6.1, with our DFT code for the band edges and the permittivity, and pydefect 0.10.1 for the correction", "known_error": "Seven anion vacancies' levels were 0.6 eV from measured ones on average; formation energies were 0.5 eV off for Schottky and Frenkel pairs, nearly all in halides, and a like calculation of neutral oxygen vacancies was 0.8 eV off."}, "notes": ["Only the nearest neighbours are listed, so longer bonds may be left out.", "The remaining notes are on the crystal's structure and ground state.", "The gap in r²SCAN is typically 20 to 30% too narrow, by our tests."], "caution": "Some of these results are doubtful; see the notes after them.", "structure": {"cell": {"a": 6.57, "b": 9.984, "c": 12.905, "beta": 113.98}, "sites": [["K", "4e", 0.384, 0.2196, 0.416], ["Zn", "2a", 0, 0, 0], ["Zr", "4e", 0.1879, 0.0149, 0.648], ["O", "4e", 0.0888, 0.6178, 0.6471], ["O", "4e", 0.1847, 0.6282, 0.4389], ["O", "4e", 0.2853, 0.1172, 0.0715], ["H", "4e", 0.0823, 0.6949, 0.3893], ["H", "4e", 0.1179, 0.5706, 0.7178], ["H", "4e", 0.1943, 0.6921, 0.6637], ["H", "4e", 0.2383, 0.5751, 0.3914], ["H", "4e", 0.269, 0.1832, 0.1236], ["H", "4e", 0.4163, 0.0634, 0.1169], ["F", "4e", 0.0349, 0.6161, 0.005], ["F", "4e", 0.0784, 0.033, 0.319], ["F", "4e", 0.1588, 0.2124, 0.6902], ["F", "4e", 0.3496, 0.6641, 0.1943], ["F", "4e", 0.3585, 0.0275, 0.824], ["F", "4e", 0.4266, 0.0698, 0.6002]], "relaxed_in": "r²SCAN", "starting_structure": "a measured one from the Crystallography Open Database"}, "values": {"stable_charges": null, "transition_levels": null, "formation_energy_with_fermi_level_at_valence_band_top_eV": null, "formation_energy_with_fermi_level_in_mid_gap_eV": null}, "ground_state": {"method": "r²SCAN", "program": "our DFT code", "energy_above_hull_meV_per_atom": 0, "magnetic_order": "none"}, "notes_on_the_results": {"notes": ["Charges from +2 to 0 were calculated, in a supercell of 140 atoms whose images lie 12.0 Å apart. There, at one mean-value k-point, away from Γ, VASP relaxed ten defect structures with PBEsol, and then, with r²SCAN, the best at each charge that the defect held. A relaxation stops, often at its first step in the second functional, once it is predicted to gain under 4 meV more in the first or 8 meV in the second, and that gain is counted. One that runs out of steps may have up to 50 meV left. The size correction (after Kumagai and Oba) uses a static permittivity of 6.1 to 6.9 by axis. Of two sites it is on the one that is lowest at a charge of +2, by 0.22 eV in PBEsol. Its other charges were started only there, and on another site its levels may differ.", "The band edges are HSE06's, by our DFT code, 7.6 eV apart. Aligned by the mean electrostatic potential, HSE06's valence-band top lies 1.10 eV below r²SCAN's, and its conduction-band bottom 0.57 eV above r²SCAN's, whose gap is 5.89 eV with the supercell's settings. Unless it is said below, a deep level stays put while those edges move, so its depth changes by that edge's shift.", "The defect's levels aren't settled, since at a charge of 0 a run didn't finish or didn't settle.", "The study goes on without counting those runs of the defect, so none of the numbers below is settled. As the Fermi level rises through the gap, the defect's charge goes from +2 to 0. (+2/0) lies 3.14 eV above the valence-band top and 4.43 eV below the conduction-band bottom. It takes more than one electron at once (negative U), and there the charge +1 lies 2.30 eV higher.", "At a charge of +2, one H atom nearby moves 1.5 Å away from the site, and then has 1 O at 1.02 Å, while one other H atom moves 1.5 Å away from the site. At a charge of 0, its 2 nearest H (at first 0.98 Å away) move about 0.55 Å inwards.", "Formation energy, not settled: 1.87 eV with the Fermi level in mid-gap (−4.41 eV at the valence-band top and 1.87 eV at the conduction-band bottom), under the conditions of growth that favour the defect most, with a chemical potential, counted from the element at 0 K, of −1.76 eV for O, in equilibrium with H₂ gas at 1000 K and 1 bar, solid KZrF₅ from the Materials Project and solid ZnF₂ from the Materials Project. Under the conditions that favour it least, it costs 0.66 eV more. Where the energy is below zero, the defect would form until it had moved the Fermi level.", "At a charge of 0 at least one starting structure didn't settle, or rearranged the whole cell, and is left out. It didn't settle on every site, so a lower one may have been missed. No run was made at a negative charge, since the search stops where PBEsol shows no level of the defect's own for more electrons, so such a state isn't ruled out."]}, "run_times": {"this_property": ["Our DFT code, r²SCAN single point (70 atoms, 16 k-points): 7 s on 16 vCPUs (AMD EPYC).", "Our DFT code, HSE06 single point with band energies (70 atoms, 12 k-points, bands at 2 k-points): 5.0 min on 32 vCPUs (Intel Xeon).", "Our DFT code, r²SCAN single point with band energies (70 atoms, 30 k-points, bands at 4 k-points): 15 s on 16 vCPUs (Intel Xeon).", "Our DFT code, r²SCAN DFPT Γ-point phonons, permittivity and Born charges with their ground state (70 atoms, 16 k-points, further k-points of its own for the field's response): 3.2 min on 16 vCPUs (AMD EPYC).", "pydefect, finite-size charge corrections, 9 runs: 2 to 3 s each on 4 vCPUs, summing to 19 s.", "Its runs, timed or not, include those on the perfect crystal, and any on an element, but not those behind its hull of competing phases."]}}